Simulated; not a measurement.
{"title": "FNO breaking the Si–N back bond of (*N)₂SiF₂, on amorphous Si₃N₄ with 4.3 F and 4.3 NH per nm² (after 1 HF), at site 1", "sort": "cleavage of a back bond", "process": "chemical etching, by neutral molecules or atoms in a vacuum, with no ions, light or solvent", "equation": "(*N)₂SiF₂ + FNO(g) → (*N)SiF₃ + *N(NO)", "notation": "A star marks an atom that is bound to the rest of the solid, a dot a dangling bond, and (g) one molecule or atom in the gas.", "surface": "amorphous Si₃N₄ with 4.3 F and 4.3 NH per nm². The surface had already been through (*N)₃SiF + HF(g) → (*N)₂SiF₂ + *NH. Each earlier step gave the lowest such product that a search found, whatever its barrier. The values are those of this slab's site 1 alone, and a glass's other sites can differ widely, even with the same formula.", "molecules": ["FNO, nitrosyl fluoride"], "series": [{"series": "A molecule breaks one of a surface atom's bonds (the proton's relay: none; the surface: amorphous Si₃N₄ with 4.3 F and 4.3 NH per nm²; the site: 1; the bond: to *N (a back bond); the atom's end groups: F₂; the atom's bonds to the solid: 2; the earlier steps: 1 × HF)", "what_changes": "the etchant", "here": "FNO"}, {"series": "A molecule breaks one of a surface atom's bonds (the etchant: FNO; the proton's relay: none; the atom's end groups: F₂; the atom's bonds to the solid: 2; the earlier steps: 1 × HF; the kind of bond: one to the solid)", "what_changes": "the surface and its site", "here": "amorphous Si₃N₄ with 4.3 F and 4.3 NH per nm²; site 1; (*N)₂SiF₂; bond to *N (a back bond)"}, {"series": "A molecule breaks one of a surface atom's bonds (the etchant: FNO; the proton's relay: none; the surface: amorphous Si₃N₄ with 4.3 F and 4.3 NH per nm²; the site: 1; the atom's end groups at first: F; the kind of bond: one to the solid; the earlier steps' gas: HF)", "what_changes": "the number of earlier steps on that atom", "here": "1, (*N)₂SiF₂, bond to *N (a back bond)"}], "method": {"slab": "The slab was cut from a glass that learned NEP potentials quenched from the melt, and that r²SCAN+rVV10 relaxed to zero stress. Its lower part is held, and the cut bonds there are capped with H. The learned PET-MAD-S 1.6 annealed both the glass and the slab's top, and r²SCAN+rVV10 then chose among several forms. For this record DFT relaxed all but the 39 held atoms of the slab's 97 (Si₃₁N₄₁H₁₉F₆), in a periodic cell of 10.73 by 10.87 Å at 87° (1.16 nm²) that is 25 Å high. The cell's sides and the held atoms' places were set beforehand, with our DFT code, another plane-wave PAW code.", "dft": "Plane-wave PAW DFT in VASP 6.6.1, with a cutoff of 500 eV, the Γ point alone, Gaussian smearing of 0.01 eV and a dipole correction. Each gas is one molecule in a box, at the same cutoff. The PAW datasets are VASP's F_GW_new, H_GW, N_GW_new, O_GW_new and Si, whose projectors are applied in real space on slabs. Structures were converged on r²SCAN+rVV10's own forces, to 0.03 eV/Å unless a doubt says otherwise, by our optimiser, in which a learned potential only chooses the next point. Each energy is then a single point from a fresh start, with its total moment held at a whole number. Where a closed shell on a slab had orbitals that polarise easily, or a narrow gap, a start with opposed moments was tried too, and a triplet if that won, if the gap was narrow or, in r²SCAN+rVV10, if one atom had filled and empty levels close together. A molecule with a small gap was tried at other total moments. Other methods began from r²SCAN+rVV10's moments, and on a slab kept an open shell's total. The lowest state is given, and that search can miss a lower one. The values in HSE06-D3(BJ), rev-vdW-DF2 and RPBE are such single points on r²SCAN+rVV10's structures, and not those methods' own minima or saddles. RPBE has no dispersion term, so can put a state that dispersion binds, as it does a large adsorbed molecule, far too high. Short launches in RPBE start each run, seed its spins, and print the charges of r²SCAN+rVV10's orbitals, which they then hold still. Their energies and forces, of which VASP can warn, aren't used. HSE06's exact exchange is on VASP's coarser grid (PRECFOCK = Fast), which by an estimate puts about 1% of such cases off by 0.02 to 0.05 eV, or over 10% of a small value.", "search": "Paths were searched with the potential PET-MAD (PET-MAD-S 1.6, learned from r²SCAN without spin), with D3(BJ) added. From 2 choices of reacting atoms it relaxed 112 poses with the bonds half made, tried to climb from 16 of them to saddles, and drove the bonds from 10 other starts, and found 18 paths, repeats included. 3 of the lowest paths were then tried in DFT. The record gives one that runs downhill from the gas if there is one, and otherwise the lowest, preferring those without side reactions. Each saddle has a negative curvature in DFT, and was followed down on both sides. A lower path, or another reaction altogether, may exist. Any barrier between the gas and the path's start wasn't searched for in DFT. Beside those counts, a second search from 34 new starts, with another learned potential, offered DFT no further path. Paths that begin after some other reaction were refused. That was so for 3 of the first search's tries, so another reaction may come first. The lowest product was also sought by a second search, from new starts.", "zero_point_terms": "They are harmonic, from the vibrations of 10 atoms at and around the reacting bonds, with all the others held. DFT's are from central differences of 0.03 Å, which soften the turning of an X–H, so that a free H₂'s or HF's reads up to about 200i cm⁻¹. "}, "known_errors": ["Where 17 saddles from the same search were set against experiments, mostly for small molecules on silicon and metals, r²SCAN+rVV10's energy from the gas was off by 0.38 eV on average (70% of their mean size), and too low in 16. Against seven measured activation energies of eliminations from silanes, halodisilanes and germanes in the gas, r²SCAN+rVV10 with zero-point terms was off by 0.18 eV on average (8%), and missed our mark on the changes between like reactions (0.28 eV off, or about 100% of their mean size). On those molecules ωB97M-V (7%) and CCSD(T) (5%) met our marks. The highest step of one atom's removal didn't predict the measured activation energies of eight whole etches of Si and SiO₂, and missed our mark. Three of those, all by halogens or their atoms, had a stage for which no path to a stable product was found, and the other five were off by 0.8 eV on average (about 80%). These checks, and any counts of repeated searches, are from calculations in our DFT code, another code. The quickest 26 of 28 steps that were searched afresh in both codes had the same sort of outcome, though in one a search found only a part of the path. Their r²SCAN+rVV10 barriers and other energies differed by a mean 0.018 eV (under 2%), and by at most 0.05 eV but for two reaction energies (0.13 and 0.28 eV), whose searches probably found different products. The other 2 weren't compared.", "In a random 44 steps with a whole barrier, a harder search from another seed moved that by a mean 0.04 eV (3%), and lowered no highest saddle by over 0.05 eV, but in two it found only a barrier 0.3 or 0.5 eV (5 or 48%) higher. Of eight with a partial or stray path, it lowered one by 1.05 eV (75% of those barriers' mean). Of 11 with no barrier, it gave a saddle in one. ", "Energies are electronic ones, extrapolated to no smearing, with no zero-point, thermal or entropy terms and no spin–orbit coupling. They hold for this slab and coverage, and the slab's size wasn't varied for this case.", "A surface that earlier steps prepared may not be in its lowest form. "], "doubts": ["In this step both of the molecule's halves form new bonds. A step in which one atom is taken and the rest escapes as a radical wasn't searched, and may be easier.", "This is one patch of 1.2 nm² of one glass, whose sites differ from each other and from other patches'. Its top has tetrahedra that share an edge, which may be unusually reactive."], "reacting_bonds": {"mechanism_searched": "The reacting Si atom gains F, and the N atom from which it parts gains NO.", "site_and_mechanism": "directly", "bonds_to_form": ["Si71–F98", "N70–N99"], "bonds_to_break": ["F98–N99", "Si71–N70"]}, "outcome": "Two saddles were found on the path.", "values": [{"quantity": "barrier", "definition": "The energy of saddle 1 less that of the adsorbed complex. It's the path's largest rise from a minimum to a later saddle. The path itself starts 0.10 eV above the latter, and no barrier between those two was calculated. Each method takes its own largest such value, among the sound states that it calculated, so in RPBE it's from the adsorbed complex to saddle 2.", "eV": {"r²SCAN+rVV10": 0.69, "HSE06-D3(BJ)": 0.91, "rev-vdW-DF2": 0.66, "RPBE": 0.98}, "agreement": "The slab's 3 methods with dispersion span 0.25 eV, or 36% of r²SCAN+rVV10's value.", "zero_point_term_to_add_eV": {"r²SCAN+rVV10": 0.01}}, {"quantity": "saddle's energy from the gas", "definition": "The energy of saddle 1 less that of the reactants apart. It's negative where the saddle lies below the gas's level. Each method takes its own largest such value, among the sound states that it calculated, so in RPBE it's from the reactants apart to saddle 2.", "eV": {"r²SCAN+rVV10": 0.21, "HSE06-D3(BJ)": 0.55, "rev-vdW-DF2": 0.25, "RPBE": 0.93}, "agreement": "The slab's 3 methods with dispersion agree on the sign, and span 0.34 eV, or 162% of r²SCAN+rVV10's value. RPBE, without dispersion, has the same sign as r²SCAN+rVV10.", "zero_point_term_to_add_eV": {"r²SCAN+rVV10": 0.03}}, {"quantity": "reverse barrier", "definition": "The energy of saddle 1 less that of the path's end. It's the largest such rise on the way back from the path's end. Each method takes its own largest such value, among the sound states that it calculated, so in RPBE it's from the path's end to saddle 2.", "eV": {"r²SCAN+rVV10": 1.41, "HSE06-D3(BJ)": 1.71, "rev-vdW-DF2": 1.21, "RPBE": 1.27}, "agreement": "The slab's 3 methods with dispersion span 0.50 eV, or 35% of r²SCAN+rVV10's value.", "zero_point_term_to_add_eV": {"r²SCAN+rVV10": -0.05}}, {"quantity": "largest rise", "definition": "Each method's own largest rise from one state to a later one, between the reactants and the products, among the states that it calculated. In r²SCAN+rVV10 it's from the adsorbed complex to saddle 1.", "eV": {"r²SCAN+rVV10": 0.69, "HSE06-D3(BJ)": 0.91, "rev-vdW-DF2": 0.66, "RPBE": 0.98}, "agreement": "The slab's 3 methods with dispersion span 0.25 eV, or 36% of r²SCAN+rVV10's value.", "zero_point_term_to_add_eV": {"r²SCAN+rVV10": 0.01}}, {"quantity": "adsorption energy", "definition": "The energy of the adsorbed complex less that of the reactants apart. It's negative where the gas binds, before it reacts. Only places near the reacting sites were searched.", "eV": {"r²SCAN+rVV10": -0.48, "HSE06-D3(BJ)": -0.36, "rev-vdW-DF2": -0.41, "RPBE": -0.05}, "agreement": "The slab's 3 methods with dispersion agree on the sign, and span 0.12 eV, or 25% of r²SCAN+rVV10's value. RPBE, without dispersion, has the same sign as r²SCAN+rVV10.", "zero_point_term_to_add_eV": {"r²SCAN+rVV10": 0.02}}, {"quantity": "reaction energy", "definition": "The energy of the path's end less that of the reactants apart. It's negative where the step releases energy. The product is the minimum in which this path ends, and may not be the lowest.", "eV": {"r²SCAN+rVV10": -1.2, "HSE06-D3(BJ)": -1.16, "rev-vdW-DF2": -0.96, "RPBE": -0.34}, "agreement": "The slab's 3 methods with dispersion agree on the sign, and span 0.24 eV, or 20% of r²SCAN+rVV10's value. RPBE, without dispersion, has the same sign as r²SCAN+rVV10.", "zero_point_term_to_add_eV": {"r²SCAN+rVV10": 0.08}}, {"quantity": "reaction energy to the lowest product found", "definition": "The same equation's energy, to the lowest product of a separate search over sites and conformers, which a learned potential proposed and DFT relaxed. No path to that product was calculated. This case's series take this value. Its route or site: directly. In it N66 is bonded to N99, Si63 and Si51; Si71 is bonded to F98, F95, F96 and N70; F98 is bonded to Si71; N99 is bonded to O100 and N66.", "eV": {"r²SCAN+rVV10": -1.64, "HSE06-D3(BJ)": -1.61, "rev-vdW-DF2": -1.4, "RPBE": -0.89}, "agreement": "The slab's 3 methods with dispersion agree on the sign, and span 0.24 eV, or 15% of r²SCAN+rVV10's value. RPBE, without dispersion, has the same sign as r²SCAN+rVV10."}], "rate_constants": {"about": "log₁₀ of rates in s⁻¹ over one saddle at one site, by harmonic transition-state theory. Each takes its method's energies, and r²SCAN+rVV10's quantum vibrations of the atoms that the zero-point terms cover, with those under 50 cm⁻¹ raised to that. The spread is that of the methods with dispersion. It isn't the whole error, since tunnelling, other paths, anharmonic motion and the other atoms' entropy are left out. None is given where a barrier is too low for the theory, or from a molecule that the method binds by under 3kT. They haven't been checked against measurements, and aren't rates of growth or etching.", "tables": [{"of": "From the gas over saddle 1. It's for a free site and an ideal gas at 1 Torr, and holds while adsorbed molecules mostly desorb again. None is given where they would mostly fill the site. In RPBE another of the path's rises is larger, so there the step can be slower than this.", "rates": [{"celsius": 25, "log10_per_second": {"r²SCAN+rVV10": -3.3, "HSE06-D3(BJ)": -9.1, "rev-vdW-DF2": -3.9, "RPBE": -13.8}, "spread_in_decades": 5.8}, {"celsius": 250, "log10_per_second": {"r²SCAN+rVV10": -1.4, "HSE06-D3(BJ)": -4.7, "rev-vdW-DF2": -1.7, "RPBE": -7.3}, "spread_in_decades": 3.3}, {"celsius": 600, "log10_per_second": {"r²SCAN+rVV10": -0.1, "HSE06-D3(BJ)": -2.1, "rev-vdW-DF2": -0.3, "RPBE": -3.7}, "spread_in_decades": 2.0}]}, {"of": "From the adsorbed complex over saddle 1. The molecule can desorb instead, so this doesn't rank gases by how readily they react.", "rates": [{"celsius": 25, "log10_per_second": {"r²SCAN+rVV10": -0.3, "HSE06-D3(BJ)": -4.0, "rev-vdW-DF2": 0.3, "RPBE": null}, "spread_in_decades": 4.3}, {"celsius": 250, "log10_per_second": {"r²SCAN+rVV10": 4.7, "HSE06-D3(BJ)": 2.6, "rev-vdW-DF2": 5.0, "RPBE": null}, "spread_in_decades": 2.4}, {"celsius": 600, "log10_per_second": {"r²SCAN+rVV10": 7.3, "HSE06-D3(BJ)": 6.0, "rev-vdW-DF2": 7.5, "RPBE": null}, "spread_in_decades": 1.5}]}, {"of": "Backwards from the path's end over saddle 1. In RPBE another of the path's rises is larger, so there the step can be slower than this.", "rates": [{"celsius": 25, "log10_per_second": {"r²SCAN+rVV10": -10.2, "HSE06-D3(BJ)": -15.2, "rev-vdW-DF2": -6.8, "RPBE": -6.1}, "spread_in_decades": 8.4}, {"celsius": 250, "log10_per_second": {"r²SCAN+rVV10": -0.1, "HSE06-D3(BJ)": -2.9, "rev-vdW-DF2": 1.9, "RPBE": 2.3}, "spread_in_decades": 4.8}, {"celsius": 600, "log10_per_second": {"r²SCAN+rVV10": 5.3, "HSE06-D3(BJ)": 3.6, "rev-vdW-DF2": 6.5, "RPBE": 6.7}, "spread_in_decades": 2.9}]}]}, "states": {"about": "All of these are r²SCAN+rVV10's, unless a key names another method. An atom's number is its place in the cell, and a bonded neighbour is any atom within about 1.3 times the sum of the covalent radii, which at a saddle can be a mere contact. Energies count from the surface before the step, with any arriving gas far away. An imaginary wavenumber is from DFT's curvature along a direction that the optimiser's model gave, so its size is roughly a lower limit. Stiff vibrations are the harmonic ones above 1300 cm⁻¹, of the atoms around the reacting bonds alone. A slab's gap and edges are those of the whole thin slab at its k-points, surface states and underside included, so they aren't the material's own. Where a molecule has no bound empty level, its LUMO is a state of its box. The dipole is the whole cell's, and is positive where its positive end is on top. Bader's charges are from VASP's smooth valence density, in basins that critic2 found, and in tests lay up to 0.23 e from those of our DFT code (about 6% of Si's, and 10% of H's). ", "in_order": [{"state": "the surface before the step", "is": "a minimum", "lengths_Å": {"Si71–N70": 1.72}, "bonded_neighbours_Å": {"N70": "Si71 1.72, Si69 1.74, Si60 1.77", "Si71": "F95 1.58, F96 1.58, N70 1.72, N66 1.74"}, "bader_charges_e": {"N70": -2.31, "Si71": 3.19}, "gap_eV": {"r²SCAN+rVV10": 4.18, "HSE06-D3(BJ)": 5.04}, "band_edges_from_the_vacuum_eV": {"r²SCAN+rVV10": {"highest_filled": -6.28, "lowest_empty": -2.1}, "HSE06-D3(BJ)": {"highest_filled": -6.97, "lowest_empty": -1.93}}, "dipole_e_Å": -0.65}, {"state": "the arriving gas", "is": "a molecule of NOF", "lengths_Å": {"F98–N99": 1.54}, "stiff_vibrations_per_cm": [1976], "bonded_neighbours_Å": {"F98": "N99 1.54", "N99": "O100 1.13, F98 1.54"}, "bader_charges_e": {"F98": -0.39, "N99": 0.9}, "homo_lumo_gap_eV": {"r²SCAN+rVV10": 4.02, "HSE06-D3(BJ)": 5.59}}, {"state": "the adsorbed complex", "is": "a minimum off the path, the lowest that was found with the gas whole, which may lie at another site", "energy_eV": -0.48, "lengths_Å": {"F98–N99": 1.63, "F98–H87": 2.13, "F98–H88": 2.17}, "stiff_vibrations_per_cm": [2071], "bonded_neighbours_Å": {"H87": "N68 1.01", "H88": "N67 1.02", "F98": "N99 1.63", "N99": "O100 1.12, F98 1.63"}, "bader_charges_e": {"H87": 0.51, "H88": 0.51, "F98": -0.47, "N99": 0.94, "sum over the atoms from the gas": 0.0}, "gap_eV": {"r²SCAN+rVV10": 0.92, "HSE06-D3(BJ)": 2.28}, "dipole_e_Å": -0.29}, {"state": "the path's start", "is": "a minimum", "energy_eV": -0.38, "lengths_Å": {"Si71–F98": 4.27, "N70–N99": 2.7, "F98–N99": 1.63, "Si71–N70": 1.73}}, {"state": "saddle 1", "is": "a saddle", "energy_eV": 0.21, "lengths_Å": {"Si71–F98": 2.11, "N70–N99": 2.34, "F98–N99": 1.77, "Si71–N70": 1.78}, "angles_deg": {"N99–F98–Si71": 101, "N70–Si71–F98": 80, "F98–N99–N70": 74, "Si71–N70–N99": 93}, "stiff_vibrations_per_cm": [2016], "bonded_neighbours_Å": {"N70": "Si69 1.76, Si71 1.78, Si60 1.78", "Si71": "F95 1.59, F96 1.59, F98 2.11, N70 1.78, N66 1.80", "F98": "Si71 2.11", "N99": "O100 1.12"}, "bader_charges_e": {"N70": -2.16, "Si71": 3.2, "F98": -0.57, "N99": 0.9, "sum over the atoms from the gas": -0.2}, "gap_eV": {"r²SCAN+rVV10": 1.32, "HSE06-D3(BJ)": 2.31}, "dipole_e_Å": -0.55}, {"state": "intermediate 1", "is": "a minimum", "energy_eV": 0.04, "lengths_Å": {"Si71–F98": 1.72, "N70–N99": 2.05, "F98–N99": 2.11, "Si71–N70": 1.87}}, {"state": "saddle 2", "is": "a saddle", "energy_eV": 0.06, "lengths_Å": {"Si71–F98": 1.68, "N70–N99": 1.95, "F98–N99": 2.26, "Si71–N70": 1.97}, "angles_deg": {"N99–F98–Si71": 94, "N70–Si71–F98": 81, "F98–N99–N70": 68, "Si71–N70–N99": 96}, "stiff_vibrations_per_cm": [1992], "bonded_neighbours_Å": {"N70": "Si69 1.79, Si60 1.79, Si71 1.97", "Si71": "F95 1.60, F96 1.63, F98 1.68, N66 1.83, N70 1.97", "F98": "Si71 1.68", "N99": "O100 1.13"}, "bader_charges_e": {"N70": -1.88, "Si71": 3.21, "F98": -0.8, "N99": 0.78, "sum over the atoms from the gas": -0.51}, "gap_eV": {"r²SCAN+rVV10": 0.98, "HSE06-D3(BJ)": 2.23}, "dipole_e_Å": -0.61}, {"state": "the path's end", "is": "a minimum", "energy_eV": -1.2, "lengths_Å": {"Si71–F98": 1.58, "N70–N99": 1.39, "F98–N99": 3.25, "Si71–N70": 3.2}, "stiff_vibrations_per_cm": [1549], "bonded_neighbours_Å": {"N70": "N99 1.39, Si69 1.74, Si60 1.80", "Si71": "F95 1.57, F96 1.57, F98 1.58, N66 1.71", "F98": "Si71 1.58", "N99": "O100 1.21, N70 1.39"}, "bader_charges_e": {"N70": -1.43, "Si71": 3.24, "F98": -0.84, "N99": 0.4, "sum over the atoms from the gas": -1.0}, "gap_eV": {"r²SCAN+rVV10": 2.72, "HSE06-D3(BJ)": 4.1}, "dipole_e_Å": -0.92}]}, "structures": {"about": "Positions in Å of the reacting groups and the atoms that hold them, with the vacuum along +z. The minima and saddles are r²SCAN+rVV10's. The slab is periodic in its plane, so two bonded atoms may be printed a cell apart.", "the path's start": "Si60 4.50 10.65 12.21; N66 2.90 13.52 12.63; Si69 2.20 9.40 12.93; N70 3.22 10.75 13.43; Si71 2.80 12.35 13.90; F95 3.84 12.76 15.03; F96 1.40 12.39 14.63; F98 3.80 8.38 15.10; N99 4.09 9.81 15.82; O100 3.31 10.01 16.59", "saddle 1": "Si60 4.52 10.67 12.19; N66 2.90 13.49 12.63; Si69 2.21 9.43 12.89; N70 3.23 10.76 13.43; Si71 2.80 12.37 14.04; F95 4.03 12.91 14.89; F96 1.34 12.78 14.52; F98 2.54 11.23 15.80; N99 3.74 9.96 15.56; O100 4.73 10.32 15.97", "saddle 2": "Si60 4.54 10.68 12.18; N66 2.87 13.48 12.62; Si69 2.20 9.42 12.85; N70 3.23 10.76 13.42; Si71 2.60 12.48 14.13; F95 3.90 12.95 14.94; F96 1.27 13.37 14.43; F98 2.03 11.45 15.34; N99 3.77 10.02 15.13; O100 4.72 10.48 15.53", "the path's end": "Si60 4.56 10.62 12.21; N66 2.94 13.77 12.78; Si69 2.18 9.27 12.92; N70 3.38 10.36 13.55; Si71 2.96 13.40 14.45; F95 4.31 12.69 14.82; F96 2.90 14.62 15.44; F98 1.73 12.49 14.83; N99 3.77 9.96 14.82; O100 4.94 10.18 15.07"}, "run_times": ["search for the lowest product with the learned potential PET-MAD and D3(BJ), 3 runs (97 to 100 atoms): 353 to 652 s each on 16 vCPUs (AMD EPYC, Intel Xeon).", "r²SCAN+rVV10 relaxation in VASP, with the learned potential PET-MAD choosing the steps, 2 runs (95 to 97 atoms): 328 to 342 s each on 16 vCPUs (AMD EPYC).", "r²SCAN+rVV10 single point in VASP, after a rough start in RPBE, 16 runs (95 to 100 atoms): 163 to 2,330 s each on 32 vCPUs (AMD EPYC, Intel Xeon).", "r²SCAN+rVV10 relaxation of a molecule in VASP, with the learned potential PET-MAD choosing the steps, 2 runs (2 to 3 atoms): 112 to 715 s each on 8 vCPUs (AMD EPYC).", "r²SCAN+rVV10 single point of a molecule in VASP, after a rough start in RPBE, 2 runs (2 to 3 atoms): 94 to 135 s each on 8 vCPUs (AMD EPYC).", "relaxations with the learned potential PET-MAD and D3(BJ) (97 atoms): 327 s on 8 vCPUs (AMD EPYC).", "search for the step's paths with the learned potential PET-MAD and D3(BJ) (100 atoms): 4,408 s on 16 vCPUs (AMD EPYC).", "starts for a second search with the learned potential PET-MAD and D3(BJ) (100 atoms): 353 s on 8 vCPUs (AMD EPYC).", "searches for saddles and their ends with a learned potential, and not DFT (100 atoms): 86 s on one shared H100.", "r²SCAN+rVV10 relaxation in VASP, with the learned potential PET-MAD choosing the steps, 9 runs (97 to 100 atoms): 179 to 624 s each on 32 vCPUs (AMD EPYC, Intel Xeon).", "r²SCAN+rVV10 search for saddles and their ends in VASP, with the learned potential PET-MAD choosing the steps (100 atoms): 3,873 s on 32 vCPUs (AMD EPYC).", "first guesses at the step's saddles with the learned potential PET-MAD and D3(BJ) (100 atoms): 467 s on 16 vCPUs (AMD EPYC).", "relaxations with a learned potential, and not DFT (100 atoms): 46 s on one shared H100.", "checks of the proposed structures with the learned potential PET-MAD and D3(BJ) (100 atoms): 28 s on 8 vCPUs (Intel Xeon).", "rev-vdW-DF2 single point in VASP, after a rough start in RPBE, 6 runs (97 to 100 atoms): 138 to 429 s each on 16 vCPUs (AMD EPYC, Intel Xeon).", "RPBE single point in VASP, after a rough start in RPBE, 6 runs (97 to 100 atoms): 85 to 340 s each on 16 vCPUs (AMD EPYC, Intel Xeon).", "HSE06-D3(BJ) single point in VASP, after a rough start in RPBE, 6 runs (97 to 100 atoms): 155 to 2,133 s each on 32 vCPUs (AMD EPYC).", "rev-vdW-DF2 single point of a molecule in VASP, after a rough start in RPBE (3 atoms): 81 s on 8 vCPUs (AMD EPYC).", "RPBE single point of a molecule in VASP, after a rough start in RPBE (3 atoms): 50 s on 8 vCPUs (AMD EPYC).", "HSE06-D3(BJ) single point of a molecule in VASP, after a rough start in RPBE (3 atoms): 27 s on 8 vCPUs (AMD EPYC).", "r²SCAN+rVV10 force constants by finite differences in VASP, 5 runs (97 to 100 atoms): 1,908 to 4,506 s each on 32 vCPUs (AMD EPYC, Intel Xeon).", "r²SCAN+rVV10 force constants by finite differences in VASP (3 atoms): 434 s on 8 vCPUs (AMD EPYC)."]}